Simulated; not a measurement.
{"formula": "Ga2Se2S", "space_group": "Cc", "property": "orbital make-up of the electronic states", "method": {"name": "r²SCAN, with Löwdin's projections of the states", "program": "our DFT code", "known_error": "In our tests on 61 crystals, our DFT code and VASP agreed within 0.05 eV on a centre and 1 point on a share nine times in ten, but another choice of orbitals often changes a share by 10 to 60% of itself, and typically moves a centre by 0.1 eV, or by 0.3 for an early metal's d and 0.7 for a metal's p."}, "notes": ["Our DFT code projects the states on free atoms' orbitals, made orthogonal by Löwdin's method, and our own script averages over energy, so counts and shares are approximate.", "A shell's centre is the mean energy of the middle 80% of its filled states, over all its element's atoms, and its marks are the means around their 10% and 90% points. Its count includes its share of the bonds, so a formally empty shell has one too.", "Energies are from the valence-band top, and states are counted down to −17 eV. A shell may have gaps between its marks, so its centre is a mean and needn't be a level. Weight in a distant band can pull a mark far out, and the centre too.", "The shares of the highest filled and the lowest empty state are means over any states that are degenerate with them. Those within 0.3 eV can differ, since a flatter band nearby can outweigh that state.", "The rest of the states lies in shells that aren't named, such as most elements' outer s, or in no orbital, as between the atoms.", "These states are calculated without spin–orbit coupling, which would split Se 4p.", "The remaining notes are on the crystal's structure and ground state.", "The gap in r²SCAN is typically 20 to 30% too narrow, by our tests."], "structure": {"cell": {"a": 11.625, "b": 6.636, "c": 7.375, "beta": 120.89}, "sites": [["Ga", "4a", 0, 0.0615, 0], ["Ga", "4a", 0.1574, 0.3972, 0.4925], ["Se", "4a", 0.0217, 0.4161, 0.1071], ["Se", "4a", 0.3595, 0.3997, 0.1147], ["S", "4a", 0.1965, 0.0894, 0.6265]], "relaxed_in": "r²SCAN", "starting_structure": "a calculated one from the Open Quantum Materials Database"}, "values": {"filled_shells": {"Ga 4s": {"electrons_per_atom": 1.0, "centre_eV": -7.18, "lower_mark_eV": -13.3, "upper_mark_eV": -4.2}, "Ga 4p": {"electrons_per_atom": 1.7, "centre_eV": null, "lower_mark_eV": null, "upper_mark_eV": -1.7}, "Se 4p": {"electrons_per_atom": 4.4, "centre_eV": -2.66, "lower_mark_eV": -5.9, "upper_mark_eV": -0.9}, "S 3p": {"electrons_per_atom": 4.6, "centre_eV": -1.98, "lower_mark_eV": -5.2, "upper_mark_eV": -0.4}}, "shares_within_0.3_eV_of_the_valence_band_top_percent": {"S 3p": 73, "Se 4p": 23, "Ga 4p": 1, "the rest": 2}, "shares_within_0.3_eV_of_the_conduction_band_bottom_percent": {"Ga 4s": 45, "Se 4p": 22, "S 3p": 10, "Ga 4p": 6, "the rest": 17}, "shares_of_the_highest_filled_state_percent": {"S 3p": 70, "Se 4p": 27, "Ga 4p": 1, "the rest": 2}, "shares_of_the_lowest_empty_state_percent": {"Ga 4s": 49, "Se 4p": 20, "S 3p": 8, "Ga 4p": 4, "the rest": 19}}, "ground_state": {"method": "r²SCAN", "program": "our DFT code", "energy_above_hull_meV_per_atom": 4, "magnetic_order": "none"}, "notes_on_the_results": {"notes": ["Part of Ga 4p lies far down, among the s bands, which pull its lower mark down to −13.0 eV, and can pull its centre too, which comes out at −5.57 eV, so neither is given as a value."]}, "run_times": {"this_property": ["Our DFT code, r²SCAN single point with density of states (10 atoms, 100 k-points, 1,089-point k-mesh for the density of states): 44 s on 16 vCPUs (AMD EPYC)."]}}